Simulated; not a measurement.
{"formula": "YB5O9", "space_group": "P2_1/c", "property": "band gap under pressure", "method": {"name": "r²SCAN, from cells of slightly less and more volume with the shape and atoms relaxed, at 0 K", "program": "dft", "known_error": "In our tests of r²SCAN on nine mostly stiff crystals without moments, the gap's dE/d ln V was on average 1.0 eV from the measured one and its dE/dP 7 meV per GPa, though a soft crystal's error per GPa can be many times that."}, "notes": ["The remaining notes are on the crystal's structure and ground state.", "The gap in r²SCAN is typically 20 to 30% too narrow, by our tests."], "values": {"gap_slope_with_pressure_meV_per_GPa": 83.0, "gap_slope_with_log_volume_eV": -7.58, "least_direct_gap_slope_with_log_volume_eV": -7.32, "hydrostatic_bulk_modulus_GPa": 91.4}, "structure": {"cell": {"a": 6.317, "b": 11.37, "c": 8.007, "beta": 105.42}, "sites": [["Y", "4e", 0.2533, 0.1798, 0.1395], ["B", "4e", 0.0004, 0.5959, 0.7212], ["B", "4e", 0.2128, 0.0583, 0.4489], ["B", "4e", 0.2651, 0.7481, 0.3291], ["B", "4e", 0.2985, 0.6251, 0.5872], ["B", "4e", 0.3695, 0.0291, 0.7554], ["O", "4e", 0.0642, 0.6151, 0.5613], ["O", "4e", 0.0726, 0.6996, 0.8366], ["O", "4e", 0.0849, 0.0161, 0.2951], ["O", "4e", 0.2404, 0.0978, 0.8286], ["O", "4e", 0.2669, 0.1737, 0.4466], ["O", "4e", 0.2912, 0.5142, 0.0902], ["O", "4e", 0.3556, 0.6554, 0.4297], ["O", "4e", 0.3863, 0.7179, 0.7193], ["O", "4e", 0.4123, 0.5143, 0.6591]], "relaxed_in": "r²SCAN", "starting_structure": "a calculated one from the Materials Project"}, "ground_state": {"method": "r²SCAN", "program": "dft", "energy_above_hull_meV_per_atom": 0, "band_gap_eV": 6.14, "magnetic_order": "none"}, "notes_on_the_results": {"notes": ["With 2% less and more volume (steps of 0.02 in ln V), and the shape and atoms relaxed, the pressure changes by +1.95 and −1.70 GPa, which is a bulk modulus of 91.4 GPa. Each 1% of volume changes a by 0.20%, b by 0.44% and c by 0.37%, and the angles too.", "The r²SCAN gap changes by +153 meV when squeezed and by −151 meV when stretched, so dE/d ln V is −7.58 eV and dE/dP is 83.0 meV per GPa.", "The least direct gap changes by +143 meV when squeezed and by −150 meV when stretched, so its dE/d ln V is −7.32 eV and its dE/dP is 80.2 meV per GPa."]}, "run_times": {"this_property": ["r²SCAN relaxation in a fixed cell, 9 runs (60 atoms, 90 k-points): from 22 s (3 steps) to 84 s (5 steps) on 16 vCPUs, summing to 7.3 min.", "r²SCAN single point with band energies, 3 runs (60 atoms, 20 k-points, bands at 32 k-points): 11 to 22 s each on 16 vCPUs, summing to 54 s.", "Together these used 2.2 vCPU-hours."]}}